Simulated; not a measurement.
{"title": "A matched pair for the selective deposition of Ru: Ru(EtCp)₂, with pyridine as the inhibitor, on Ru(0001) and on Si₃N₄", "precursor": "Ru(EtCp)₂ [bis(ethylcyclopentadienyl)ruthenium]", "inhibitor": "pyridine", "co-reactant": "H₂ [hydrogen]", "series": ["Selective deposition: Ru(EtCp)₂ [bis(ethylcyclopentadienyl)ruthenium], after each inhibitor, on two surfaces. The first is bare Ru(0001), and the second is amorphous Si₃N₄ with 4.3 NH₂ and 4.3 NH per nm²", "Selective deposition: Ru(EtCp)₂ [bis(ethylcyclopentadienyl)ruthenium], after pyridine, on two surfaces. The first is bare Ru(0001), and the second is each member in turn"], "method": "Plane-wave PAW DFT, on periodic slabs. Learned potentials quenched any glass and proposed the poses and paths, and r²SCAN+rVV10 refined the lowest, so it gives the structures, bond lengths and charges. The other functionals' energies are single points on those structures, with hybrids only where the slab has a gap. A lower pose or path may exist, and only a few sorts of first reaction were searched. On a layer those were up to three sorts at what is left of the surface, and one attack on the inhibitor.", "known_errors": "Such calculations failed our test of whether they predict a measured selectivity. A kinetic rule, which we fixed beforehand, turned their energies into a call of growth on one surface, on the other, or with no selectivity. It was right for 22 of 50 published cases (44%), where always saying “no selectivity” is right for 25. Of the 25 selective cases it got 6 and had 3 backwards, and it called 9 of the other 25 selective. Where all the functionals agreed it was right for 19 of 38. On 24 further cases it got 11, as does that same guess. This tests the slabs, the energies and that rule together, and says nothing of any one energy's accuracy. The simpler comparisons of rates that are given here weren't tested themselves, and neither they nor the methods' agreement should be read as a forecast of whether or where a film grows. Each surface is one small, ideal patch, which is taken to stay as it is. A rate is that of the most reactive site that was found, however scarce, so a face with few such sites can seem as reactive as one with many. Steps, grain boundaries, dirt, later reactions, the precursor's decomposition in the gas and the growth of nuclei are left out, so a ratio of first steps' rates isn't a film's selectivity. This method's transition states missed our check against measurements: r²SCAN+rVV10 put 18 of 19, mostly of small molecules on silicon and metals, lower against the gas than experiments do, and was off by 0.38 eV on average (76% of their mean size, or 3.7 decades in a rate at 250 °C), and rev-vdW-DF2 by 0.30 eV (59%). A second check judged r²SCAN+rVV10's mean errors by pass marks that we fixed beforehand. Its measurements are mostly of small molecules, and its desorptions mostly of weakly bound ones, near 200 K. The 55 free-energy barriers to desorption from metals were 22% off, mostly too high, which passes, but is no better than guessing one value for all (rev-vdW-DF2 was 30% off, mostly too low, and misses). Without Au and Ag r²SCAN+rVV10's error is 32%, which would miss. The 31 on bare oxides and graphite were 18% off, which passes (rev-vdW-DF2 was 29% off, and misses). The 20 prefactors of desorption were 1.5 decades off, mostly too high, which only just passes, but is no better than guessing one value for all. The 16 free-energy barriers to a first reaction on metals were 26% off, mostly too low, which misses (rev-vdW-DF2 was 26% off, mostly too low, and misses). The 14 free-energy barriers to a layer's decomposition on metals were 51% off, mostly too high, which misses, and is no better than guessing one value for all (rev-vdW-DF2 was 50% off, and misses). The worst was four times too high, in a perfect layer that left its fragments no free site, and 3 more layers gave no value. The 10 chances that a precursor reacts at a collision were 4.2 decades off, too high in 8, which misses, and is no better than guessing one value for all (rev-vdW-DF2 was 4.0 decades off, too high in 8, and misses). About half of those references are our estimates from the dose that saturates a face, whereas the calculation is for its best site. The 12 chances that H₂ or CH₄ reacts at a collision with a metal were 1.6 decades off, too high in 12, which passes (rev-vdW-DF2 was 1.0 decades off, too high in 10, and passes). The 43 full layers' densities were 27% off, which misses. On metals the outcome was right for 42 of 43 molecules that react on heating, and 18 of 27 that leave whole, which misses. Another 5 of its slowest cases hadn't ended. No rate was checked for a precursor of Mo, Ru or Hf, on a native oxide, or for any precursor on a layer. The Si₃N₄ slab isn't in its lowest form. The values here count from the slab as it was prepared, unless they say otherwise.", "definitions": "Energies are electronic ones, in eV, with no zero-point term. A binding energy, a top and a reaction energy count from the surface and the molecule apart, and are negative where they lie lower. A reaction's top is its highest saddle, or what stands in for one, and its products may lie higher still. Its barrier is that top above the whole molecule's bound state, as it's given. No barrier was searched between that state and the gas or a path's start, so the desorption barrier is taken as the binding's size. A reaction's values are those of the site where its path was followed, and its product may lie lower at another. A table of the fastest reaction's rates takes each method's own fastest at each temperature. But on a layer each reaction's way in from the gas was followed too, and gives the top where it's the harder step. A layer's loss counts from the intact layer, with any co-reactant apart. It's that of one of the better-held molecules, so a weaker one may go sooner, and the last ones later. A method that has no value for it is given r²SCAN+rVV10's in the fates. Those and the uptakes are a freshly dosed layer's, before any co-reactant. A star marks what is bound to the surface, and ·H a molecule or ligand that has taken up a hydrogen.", "rates": {"about": "Rates are by transition-state theory, from each named method's energies on r²SCAN+rVV10's structures, with a value for each temperature. The spread is the range of the methods' logarithms. rev-vdW-DF2 and optB88-vdW are close kin, so their agreement shows little. Gases are ideal, with their translation, rigid rotation, symmetry number and spin. Calculated vibrations are r²SCAN+rVV10's harmonic ones, of the whole molecule and of the surface's light atoms that it engages. A small imaginary one counts as real, and any under 50 cm⁻¹ is raised to that. Estimated vibrations come from a rule of ours, which turns a gas's rigid motions into soft vibrations and is fitted to calculated ones, so their prefactors are only typical ones. On 919 calculated states, most of them outside that fit, it misses the free energy's thermal part by 12% on average (about 13-fold in a rate at 280 °C), and by far more with bulky ligands, so it's shifted to match a like calculated state where there is one. For a bulky precursor that is bonded or reacting on an insulator's layer, that shift instead comes from fits of ours to how tightly its structure is held, made on about 4,000 calculated states. With each face left out in turn, they miss those states' thermal part by 5% on average (about threefold in a rate at 250 °C). They're less sure in the most crowded states, and at a top that is no saddle. On a conductor's layer the same fits are used, and are less sure, since they were made on insulators. They're corrected there by half of their mean miss on the clean face, for that precursor or else for others. Every site is taken to cover 0.2 nm², to match the calculated one, to ignore its neighbours and to trap each molecule that strikes it while it's empty. Desorption follows from that by detailed balance. “At once” marks a constant over kT/h, about 10¹³ s⁻¹, where this theory fails and no spread is given. A reaction's rate is how fast an unreacted site is converted for good, if that were its only reaction. A product can fall back until its by-product leaves, or until a further step uses it up, which is assumed to take a second. Only the time that a site spends unreacted is counted, so a rate can exceed that step's. A layer's group that leaves as a molecule counts as lost only once it's in the gas. An H atom that splits off an arriving molecule on a metal is assumed not to return. The rate includes the wait for a molecule, so it can't exceed the collisions, and methods that all reach that limit may still differ on the barrier. Tunnelling, other conformers and a weakly bound molecule's free gliding are left out, so the spread isn't the whole error. These are single steps on an ideal face, and not rates of growth.", "celsius": [150, 250, 350], "pressures_Pa": {"precursor": 10, "inhibitor": 100, "co-reactant": 100}}, "surfaces": {"Ru(0001)": {"is": "bare Ru(0001)", "work_function_eV": {"r²SCAN+rVV10": 5.15}}, "Si₃N₄": {"is": "amorphous Si₃N₄ with 4.3 NH₂ and 4.3 NH per nm²", "note": "This is one patch of 1.2 nm² of one glass, whose sites differ from each other and from other patches'. Its top has tetrahedra that share an edge, which may be unusually reactive.", "slab's_band_edges_from_the_vacuum_eV": {"r²SCAN+rVV10": {"highest_filled": -4.53, "lowest_empty": -0.76}, "HSE06-D3(BJ)": {"highest_filled": -5.15, "lowest_empty": -0.75}}}}, "precursor_on_the_clean_surfaces": {"Ru(0001)": {"cell": "1.01 nm², 64 atoms before the gas, 3×3 k-points and 510 eV", "doubts": ["Some of these results are doubtful; see the notes after them."], "whole_molecule": {"held_by": "3 bonds between its Ru and the face's Ru and 5 bonds between its C and the face's Ru", "shortest_distances_Å": {"its Ru to the face's Ru": 2.56, "its C to the face's Ru": 2.14}, "its_most_stretched_bond": "Ru–C, by 114%", "bader_charge_of_the_bound_molecule_e": -0.38, "binding_energy_eV": {"r²SCAN+rVV10": -3.15, "rev-vdW-DF2": -2.7, "optB88-vdW": -2.62, "spread": "0.53 eV (17%)"}, "vibrations": "calculated", "desorption": {"log10_prefactor_per_second_at_250_C": 18.1, "log10_rate_constant_per_second": {"r²SCAN+rVV10": [-20.3, -13.0, -8.0], "rev-vdW-DF2": [-15.0, -8.6, -4.3], "optB88-vdW": [-14.0, -7.9, -3.7], "spread": [6.3, 5.1, 4.3]}}}, "fastest_reaction_by_r²SCAN+rVV10_at_250_C": {"equation": "Ru(EtCp)₂ → C₁₄H₁₇Ru* + H*, by C–H scission", "doubts": ["Its top is the highest structure on the lowest way through all that DFT's search calculated, and may be no true saddle.", "Some of these results are doubtful; see the notes after them."], "sort": "scission of one of its C–H bonds", "lengths_at_its_top_Å": {"C–H, parting": 1.44}, "bader_charge_of_the_gas's_atoms_at_its_end_e": -0.59, "reaction_energy_eV": {"r²SCAN+rVV10": -3.94, "rev-vdW-DF2": -3.44, "optB88-vdW": -3.31, "spread": "0.63 eV (16%)"}, "vibrations": "calculated", "log10_prefactor_per_second_at_250_C": 13.0, "notes_on_the_results": {"doubts": ["An approximate top stands in for its transition state, so its rate is rough.", "On its path the molecule comes near its periodic image, so the values include that contact."]}}, "other_reactions": [{"equation": "Ru(EtCp)₂ → Ru(EtCp)* + EtCp*", "no_result": "DFT followed it, but its top, its product or its rate was unsound, so its values are left out. As calculated it wasn't clearly faster than those that are given, though it might be."}], "notes_on_the_results": {"doubts": ["The bound molecule comes within 2.3 Å of its periodic image, so its energy includes that contact.", "The bound molecule has a bond far longer than in the gas (Ru–C, by 114%), so it's only loosely called whole. Its binding, and the barriers that count from it, are those of a molecule that has already opened or partly come apart."]}}, "Si₃N₄": {"cell": "1.16 nm², 105 atoms before the gas, 1×1 k-points and 510 eV", "doubts": ["Some of these results are doubtful; see the notes after them."], "whole_molecule": {"held_by": "no bond or hydrogen bond, going by distances", "shortest_distances_Å": {"its H to the face's Si": 2.65}, "bader_charge_of_the_bound_molecule_e": -0.01, "binding_energy_eV": {"r²SCAN+rVV10": -0.91, "rev-vdW-DF2": -0.8, "optB88-vdW": -1.08, "HSE06-D3(BJ)": -1.05, "ωB97M-V": -1.04, "spread": "0.28 eV (31%)"}, "vibrations": "calculated", "desorption": {"log10_prefactor_per_second_at_250_C": 17.6, "log10_rate_constant_per_second": {"r²SCAN+rVV10": [8.0, 9.8, 11.0], "rev-vdW-DF2": [9.3, 10.9, 12.0], "optB88-vdW": [6.0, 8.2, 9.7], "HSE06-D3(BJ)": [6.3, 8.5, 9.9], "ωB97M-V": [6.5, 8.6, 10.0], "spread": [3.3, 2.7, 2.3]}}}, "fastest_reaction_by_r²SCAN+rVV10_at_250_C": {"equation": "N–H* + Ru(EtCp)₂ → N–Ru(EtCp)* + EtCpH", "doubts": ["Some of these results are doubtful; see the notes after them."], "sort": "exchange of its EtCp with the face's N–H", "lengths_at_its_top_Å": {"N–H, parting": 1.43, "H–C, forming": 1.29, "Ru–N, forming": 2.11}, "reaction_energy_with_the_by_product_in_the_gas_eV": {"r²SCAN+rVV10": 1.74, "rev-vdW-DF2": 1.67, "optB88-vdW": 1.47, "HSE06-D3(BJ)": 1.69, "ωB97M-V": 1.82, "spread": "0.35 eV (20%)"}, "desorption_barrier_of_the_by_product_eV": {"r²SCAN+rVV10": 0.66, "rev-vdW-DF2": 0.56, "optB88-vdW": 0.74, "HSE06-D3(BJ)": 0.54, "ωB97M-V": 0.48, "spread": "0.26 eV (39%)"}, "vibrations": "calculated", "log10_prefactor_per_second_at_250_C": 12.3, "notes_on_the_results": {"doubts": ["A stretch of its way has no located saddle, and a higher one may lie there.", "A path with a saddle 0.18 eV lower was passed over, for its poorer product or its other stages."]}}, "notes_on_the_results": {"doubts": ["The bound molecule comes within 2.7 Å of its periodic image, so its energy includes that contact."]}}}, "inhibitor_on_the_clean_surfaces": {"Ru(0001)": {"cell": "1.01 nm², 64 atoms before the gas, 3×3 k-points and 510 eV", "whole_molecule": {"held_by": "1 bond between its N and the face's Ru and 4 bonds between its C and the face's Ru", "shortest_distances_Å": {"its N to the face's Ru": 2.08, "its C to the face's Ru": 2.15}, "its_most_stretched_bond": "C–N, by 4%", "bader_charge_of_the_bound_molecule_e": -0.53, "binding_energy_eV": {"r²SCAN+rVV10": -2.79, "rev-vdW-DF2": -2.39, "optB88-vdW": -2.14, "spread": "0.65 eV (23%)"}, "vibrations": "calculated", "desorption": {"log10_prefactor_per_second_at_250_C": 17.9, "log10_rate_constant_per_second": {"r²SCAN+rVV10": [-15.4, -9.0, -4.7], "rev-vdW-DF2": [-10.6, -5.1, -1.4], "optB88-vdW": [-7.6, -2.7, 0.6], "spread": [7.8, 6.3, 5.3]}}}, "fastest_reaction_by_r²SCAN+rVV10_at_250_C": {"equation": "pyridine → C₅H₄N* + H*, by C–H scission", "doubts": ["Some of these results are doubtful; see the notes after them."], "sort": "scission of one of its C–H bonds", "lengths_at_its_top_Å": {"C–H, parting": 1.62}, "bader_charge_of_the_gas's_atoms_at_its_end_e": -0.96, "reaction_energy_eV": {"r²SCAN+rVV10": -2.65, "rev-vdW-DF2": -2.24, "optB88-vdW": -1.93, "spread": "0.72 eV (27%)"}, "vibrations": "calculated", "log10_prefactor_per_second_at_250_C": 12.8, "notes_on_the_results": {"doubts": ["By r²SCAN+rVV10 at 250 °C its H could return within a second, so its rate holds only if that H is carried off."]}}}, "Si₃N₄": {"cell": "1.16 nm², 105 atoms before the gas, 1×1 k-points and 510 eV", "whole_molecule": {"held_by": "1 bond between its N and the face's Si", "shortest_distances_Å": {"its N to the face's Si": 2.22}, "bader_charge_of_the_bound_molecule_e": 0.0, "binding_energy_eV": {"r²SCAN+rVV10": -0.68, "rev-vdW-DF2": -0.63, "optB88-vdW": -0.75, "HSE06-D3(BJ)": -0.72, "ωB97M-V": -0.72, "spread": "0.12 eV (18%)"}, "vibrations": "calculated", "desorption": {"log10_prefactor_per_second_at_250_C": 17.0, "log10_rate_constant_per_second": {"r²SCAN+rVV10": [10.3, 11.6, 12.4], "rev-vdW-DF2": [10.9, 12.1, 12.9], "optB88-vdW": [9.5, 10.9, 11.9], "HSE06-D3(BJ)": [9.8, 11.2, 12.1], "ωB97M-V": [9.8, 11.2, 12.1], "spread": [1.4, 1.2, 1.0]}}}, "reactions": "None was found, of the sorts that are searched."}}, "inhibitor_layers": {"Ru(0001)": {"form": "a layer of C₅H₄N from pyridine, held by C–Ru and N–Ru bonds (pyridine → C₅H₄N* + ½ H₂)", "molecules_in_the_cell": 8, "molecules_per_nm2": 5.1, "height_Å": 5.2, "bonds_to_the_face": {"N–Ru": {"for_each_molecule": 1.2, "mean_Å": 2.16}, "C–Ru": {"for_each_molecule": 1.4, "mean_Å": 2.13}}, "share_of_the_face_hidden_from_above": 0.98, "widest_opening_from_above_Å": 0.4, "widest_opening_with_one_missing_Å": 1.7, "energy_of_adding_the_first_eV": {"r²SCAN+rVV10": -1.98, "rev-vdW-DF2": -1.7, "optB88-vdW": -1.46, "spread": "0.52 eV (26%)"}}, "Si₃N₄": {"no_layer": "No layer was built, since by r²SCAN+rVV10 the whole molecule leaves within a second even at 100 °C, and no reaction that was found would leave a lasting product within an hour at 1 kPa and up to 400 °C."}}, "precursor_on_a_full_layer": {"Ru(0001)": {"cell": "1.57 nm², with 180 atoms in the slab and its layer, 2×2 k-points and a cutoff of 510 eV", "not_searched": ["The clean face's reaction Ru(EtCp)₂ → Ru(EtCp)* + EtCp* wasn't searched here."], "whole_molecule": {"held_by": "no bond or hydrogen bond, going by distances", "shortest_distances_Å": {"its C to an inhibitor's H": 2.68}, "height_of_its_Ru_above_the_undisturbed_layer's_highest_heavy_atom_Å": 3.9, "bader_charge_of_the_bound_molecule_e": 0.01, "binding_energy_eV": {"r²SCAN+rVV10": -0.63, "rev-vdW-DF2": -0.54, "optB88-vdW": -0.78, "spread": "0.24 eV (38%)"}, "vibrations": "estimated", "desorption": {"log10_rate_constant_per_second": {"r²SCAN+rVV10": [12.1, "at once", "at once"], "rev-vdW-DF2": ["at once", "at once", "at once"], "optB88-vdW": [10.3, 11.8, 12.8]}}}}}, "precursor_on_a_layer_with_one_molecule_missing": {"Ru(0001)": {"cell": "1.57 nm², with 170 atoms in the slab and its layer, 2×2 k-points and a cutoff of 510 eV", "not_searched": ["The clean face's reaction Ru(EtCp)₂ → Ru(EtCp)* + EtCp* wasn't searched here."], "whole_molecule": {"held_by": "no bond or hydrogen bond, going by distances", "shortest_distances_Å": {"its Ru to an inhibitor's H": 3.06}, "height_of_its_Ru_above_the_undisturbed_layer's_highest_heavy_atom_Å": 3.3, "bader_charge_of_the_bound_molecule_e": 0.0, "binding_energy_eV": {"r²SCAN+rVV10": -0.69, "rev-vdW-DF2": -0.58, "optB88-vdW": -0.81, "spread": "0.23 eV (33%)"}, "vibrations": "estimated", "desorption": {"log10_prefactor_per_second_at_250_C": 18.2, "log10_rate_constant_per_second": {"r²SCAN+rVV10": [11.3, 12.7, "at once"], "rev-vdW-DF2": [12.7, "at once", "at once"], "optB88-vdW": [9.9, 11.5, 12.6], "spread": [2.8, null, null]}}}, "fastest_reaction_by_r²SCAN+rVV10_at_250_C": {"equation": "Ru(EtCp)₂ → C₁₄H₁₇Ru* + H*, by C–H scission", "doubts": ["Some of these results are doubtful; see the notes after them."], "sort": "scission of one of its C–H bonds", "lengths_at_its_top_Å": {"C–H, parting": 1.61}, "reaction_energy_eV": {"r²SCAN+rVV10": 0.35, "rev-vdW-DF2": 0.67, "optB88-vdW": 0.61, "spread": "0.32 eV (91%)"}, "vibrations": "estimated", "log10_prefactor_per_second_at_250_C": 12.5, "notes_on_the_results": {"doubts": ["By r²SCAN+rVV10 at 250 °C its H could return within a second, so its rate holds only if that H is carried off.", "The search met a form of the layer that lies 0.22 eV below the one that it was given, and its energies count from that.", "The search moved inhibitors by up to 1.6 Å across the face, and the energies include that. No barrier to those moves was calculated, so the layer may block more than this shows."]}}, "notes_on_the_results": {"doubts": ["The search met a form of the layer that lies 0.22 eV below the one that it was given, and its energies count from that."]}}}, "comparison": {"about": "These are calculated steps on ideal slabs, and no forecast of whether or where a film grows, even where the methods agree. A rule that we built on such steps called 22 of 50 published cases of selective deposition rightly (44%), where always saying “no selectivity” gets 25. What follows comes from the same states as the rates above. The precursor's uptake is how often an empty site gains it for at least a second. Where the bound molecule stays that long, every collision is assumed to count, less any that a calculated saddle before that state turns back. Otherwise it's the collisions times the chance of its likeliest reaction that leaves its central atom there. It has a range where a product can fall back or carry that atom off, or where the whole molecule, if it ignored its neighbours, would fill most sites but leaves within a second, as the further step that uses that state up takes a second or no time. Where r²SCAN+rVV10 has a by-product leave within that second, its calculated exit is the further step, and gives no range. By our own criterion the inhibitor stays where a lone molecule takes the layer's form within 100 s at 100 Pa, and then can't return to the gas within a second. A form that loses an H to a metal, or an acidic one to a bare metallic nitride's N or a metal's adsorbed O (whose hop to the metal is assumed), stays instead unless it's over 0.2 eV uphill in free energy, with that H adsorbed or gone as H₂ at 0.1 Pa, and always where we lack the H's energy. The layer is then taken to be complete, unless heat removes one of its molecules, or takes one over the top of a scission on a metal (other than a β hydrogen's), within a second, which may only thin it, and the precursor then has no rate. Nor has it where a form that wouldn't last crosses such a top, or loses one of two fragments other than H, sooner than it returns to the gas. Otherwise, where no form stays the surface is taken to be clean, though a few molecules may still break there, and where only another form does, whose layer wasn't calculated, the precursor has no rate. A layer is full by our own cut-off on what a further molecule gains, and a missing molecule's site is as it was before the inhibitor came. Further bonds, cross-links and reactions of a molecule's leftover ligands are left out, and only a few sorts of loss were searched. A form that has given off a by-product is assumed not to return, though on a hydroxylated oxide it might, by taking a neighbouring OH's proton.", "the_inhibitor's_fate": {"Ru(0001)": {"note": "These leave out its decomposition, which has no calculated rate.", "r²SCAN+rVV10": ["stays unless it decomposes", "stays unless it decomposes", "stays unless it decomposes"], "rev-vdW-DF2": ["stays unless it decomposes", "stays unless it decomposes", "stays unless it decomposes"], "optB88-vdW": ["stays unless it decomposes", "stays unless it decomposes", "stays unless it decomposes"]}, "Si₃N₄": {"r²SCAN+rVV10": ["doesn't stay", "doesn't stay", "doesn't stay"], "rev-vdW-DF2": ["doesn't stay", "doesn't stay", "doesn't stay"], "optB88-vdW": ["doesn't stay", "doesn't stay", "doesn't stay"], "HSE06-D3(BJ)": ["doesn't stay", "doesn't stay", "doesn't stay"], "ωB97M-V": ["doesn't stay", "doesn't stay", "doesn't stay"]}}, "log10_of_the_precursor's_uptake_on_Ru(0001)_over_that_on_Si₃N₄": {"without the inhibitor": {"r²SCAN+rVV10": [24.2, 20.6, 18.1], "rev-vdW-DF2": [24.3, 20.7, 18.2], "optB88-vdW": [20.4, 17.5, 15.5], "spread": [3.9, 3.2, 2.7]}}, "at_250_C": {"the inhibitor": "By r²SCAN+rVV10, on Ru(0001) the inhibitor stays unless it decomposes, and on Si₃N₄ it doesn't stay. On Ru(0001) no rate is given for the layer's loss by heat or H₂. The film's own surface is like Ru(0001), so in this model further doses of the inhibitor would fare on the film as they do there.", "without the inhibitor": "By r²SCAN+rVV10, on Ru(0001) the precursor binds by 3.2 eV and stays, and is assumed to be taken up at every collision, which is an upper limit, as any barrier on its way in is left out. On Ru(0001) its bound state already has a bond far longer than in the gas, and so is partly reacted. On Si₃N₄ the precursor is taken up by reacting (N–H* + Ru(EtCp)₂ → N–Ru(EtCp)* + EtCpH), at under 10^-10 s⁻¹. On Si₃N₄ part of that reaction's way has no calculated top, so the rate may be too high. On Si₃N₄ that reaction may have an easier way than the one that is given, so the rate may be too low. Its calculated uptake is at least tenfold faster on Ru(0001) by all 3 methods."}}, "run_times": {"about": "Measured hours of all the calculations that this pair draws on, most of which other records share. A card is a GPU.", "programs": ["dft", "dft", "PET-MAD-S 1.6.0", "simple-dftd3 1.7"], "r²SCAN+rVV10": {"core_hours": 1584.89, "card_hours": 0.31}, "rev-vdW-DF2": {"core_hours": 163.45}, "optB88-vdW": {"core_hours": 158.12}, "HSE06-D3(BJ)": {"core_hours": 0.1, "card_hours": 0.04}, "ωB97M-V": {"core_hours": 0.29, "card_hours": 0.07}, "searches, and other runs": {"core_hours": 404.93, "card_hours": 0.15}}}